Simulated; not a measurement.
{"formula": "RbTaMoO6", "space_group": "Imma", "property": "relaxed structure and formation energy", "method": {"name": "r²SCAN", "program": "dft", "known_error": "On oxides and halides in our tests, it missed measured formation enthalpies by 0.07 eV per atom and volumes by 1% on average. Its competing phases and elements may have used any of our builds. Put on one zero, their energies agreed within 0.13 meV per atom in nine of ten, but about one magnetic run in fifty ended in another state."}, "notes": ["A learned potential took the relaxation's first steps, and DFT finished it. No distortion of lower symmetry was looked for, except any that an order of spins or orbitals brings, so the crystal may be unstable against one.", "The values with spin–orbit coupling rest on a further run, with no atom moved. All the others leave it out.", "The hull is built from a list of measured and predicted phases of these elements, in the same method. Most of those were relaxed by a learned potential and then loosely by DFT, which in a few left the potential's cell as it was.", "In our tests the cohesive energies of 22 transition metals missed by 0.4 eV per atom on average, and a compound carries its elements' errors in proportion.", "A label such as O1 counts that element's sites, in the structure's order.", "The formation energy is relative to bcc Rb, bcc Ta, bcc Mo and O₂ molecules.", "The gap in r²SCAN is typically 20 to 30% too narrow, by our tests."], "structure": {"cell": {"a": 7.284, "b": 7.346, "c": 10.365}, "sites": [["Rb", "4e", 0, 0.25, 0.6336], ["Ta", "4a", 0, 0, 0], ["Mo", "4c", 0.25, 0.25, 0.25], ["O", "4e", 0, 0.25, 0.3071], ["O", "4e", 0, 0.25, 0.9344], ["O", "16j", 0.1902, 0.0679, 0.1276]], "relaxed_in": "r²SCAN", "before_relaxation": {"source": "a calculated one from the Alexandria database", "space_group": "Imma", "cell": {"a": 7.393, "b": 7.43, "c": 10.496}, "sites": [["Rb", "4e", 0, 0.25, 0.634], ["Ta", "4a", 0, 0, 0], ["Mo", "4c", 0.25, 0.25, 0.25], ["O", "4e", 0, 0.25, 0.3087], ["O", "4e", 0, 0.25, 0.9357], ["O", "16j", 0.1892, 0.067, 0.1272]]}}, "values": {"formation_energy_eV_per_atom": -2.559, "energy_above_hull_meV_per_atom": 31, "cohesive_energy_eV_per_atom": 6.05, "band_gap_eV": 2.57, "gap_is_direct": false, "least_direct_gap_eV": 2.63, "density_g_per_cm3": 5.49, "volume_Å3_per_atom": 15.41, "magnetic_order": "none", "formation_energy_with_spin_orbit_eV_per_atom": -2.557, "band_gap_with_spin_orbit_eV": 2.54, "least_direct_gap_with_spin_orbit_eV": 2.62, "dimensions_of_bonding": 3, "is_polar": false, "nearest_neighbours_Å": {"Mo–O": 1.89, "Ta–O": 1.96, "Rb–O": 3.12}, "neighbours": {"Rb": "18 O at 3.12 to 3.77 Å", "Ta": "6 O (2 at 1.96 and 4 at 1.98 Å) [TaO₆ octahedron]", "Mo": "6 O (4 at 1.89 and 2 at 1.91 Å) [MoO₆ octahedron]", "O1": "2 Mo at 1.91 Å (144° apart) and 1 Rb at 3.38 Å", "O2": "2 Ta at 1.96 Å (139° apart) and 3 Rb (1 at 3.12 and 2 at 3.71 Å)", "O3": "1 Mo at 1.89 Å, 1 Ta at 1.98 Å (Mo–O–Ta 142°) and 3 Rb (1 at 3.25, 1 at 3.67 and 1 at 3.77 Å)"}, "shortest_distances_of_other_pairs_Å": {"Mo–Mo": 3.64, "Ta–Mo": 3.66, "Ta–Ta": 3.67}, "lowest_mixture_of_other_formulas": [{"formula": "RbTa5O13", "space_group": "Pbcm", "share_of_atoms": 0.422, "formation_energy_eV_per_atom": -3.065, "structure_is_by_analogy": true}, {"formula": "Rb2Mo3O10", "space_group": "C2/c", "share_of_atoms": 0.333, "formation_energy_eV_per_atom": -2.211, "structure_is_from": "the Materials Project"}, {"formula": "Rb2Mo2O7", "space_group": "P-1", "share_of_atoms": 0.244, "formation_energy_eV_per_atom": -2.245, "structure_is_by_analogy": true}], "energy_above_that_mixture_meV_per_atom": 21}, "notes_on_the_results": {"notes": ["Through its 6 O, Ta shares corners with 2 Ta (Ta–O–Ta 139°) and 4 Mo. Through its 6 O, Mo shares corners with 4 Ta and 2 Mo (Mo–O–Mo 144°). That count leaves out Rb.", "The crystal lies 31 meV per atom above another structure of this formula, one from our own calculations in space group Ima2. That structure has a formation energy of −2.590 eV per atom and 15.9 Å³ per atom, and is listed with 18 atoms in its primitive cell. On its own mesh of k-points, that structure's gap is 3.1 eV in r²SCAN.", "The Rb₂Mo₂O₇ in the mixture lies 6 meV per atom below a measured form, which is in space group Ama2 (COD 2015445).", "No moments survive from a start with parallel spins.", "The band gap is indirect, from the zone-boundary point k = (0, 0, 1) to Γ. The least direct gap lies at the zone-boundary point k = (0, 0, 1). Here k is in the reciprocal axes of the conventional cell."]}, "run_times": {"relaxation_and_ground_state": ["The learned potential PET-MAD, first guess at the structure, which DFT may not use (18 atoms): 10 s on 4 vCPUs (AMD EPYC).", "r²SCAN single point, 3 runs (18 atoms): from 7 s (3×3×3 k-mesh) to 18 s (5×5×5 k-mesh) on 4 vCPUs, summing to 39 s.", "r²SCAN relaxation (18 atoms, 45 k-points, 4 steps): 14 s on 16 vCPUs (Intel Xeon).", "r²SCAN single point with band energies (18 atoms, 45 k-points, bands at 55 k-points): 8 s on 16 vCPUs (AMD EPYC).", "r²SCAN single point with band energies, 2 runs (18 atoms, 45 k-points): 13 s (bands at 29 k-points) and 13 s (bands at 15 k-points) on 4 vCPUs.", "r²SCAN+SOC single point with band energies (18 atoms, 3×3×3 k-mesh, bands at 9 k-points): 9 s on 16 vCPUs (AMD EPYC).", "Together these used 13 vCPU-minutes."]}}